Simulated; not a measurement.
{"formula": "NiCo3O8", "space_group": "R-3m", "property": "relaxed structure and formation energy", "method": {"name": "r²SCAN+U+rVV10 (U = 2.4 eV on Ni and 2.3 eV on Co)", "program": "dft", "known_error": "On oxides and halides with a U in our tests, it missed measured formation enthalpies by 0.03 eV per atom and volumes by 2% on average. Its competing phases and elements may have used one too. Put on one zero, their energies agreed within 0.13 meV per atom in nine of ten, but about one magnetic run in fifty ended in another state."}, "notes": ["A learned potential took the relaxation's first steps, and DFT finished it. No distortion of lower symmetry was looked for, except any that an order of spins or orbitals brings, so the crystal may be unstable against one.", "The hull is built from a list of measured and predicted phases of these elements, in the same method. Most of those were relaxed by a learned potential and then loosely by DFT, which in a few left the potential's cell as it was.", "The energies of the metals with a U, and of O₂, F₂ and Cl₂, each have a shift that is fitted to measured formation enthalpies.", "A label such as O1 counts that element's sites, in the structure's order.", "The formation energy is relative to Ni's fitted energy, Co's fitted energy and O₂'s fitted energy.", "Its gap is called direct or indirect in the zone of the magnetic cell, which is twice as large as the crystal's primitive cell and folds its bands.", "In our tests on oxides, the gap in r²SCAN with a U missed measured ones by 0.5 eV on average, and was about as often too wide as too narrow.", "r²SCAN+U+rVV10 can choose the wrong magnetic order, or give one to a crystal that really has none."], "caution": "Some of these results are doubtful; see the notes after them.", "values": {"formation_energy_eV_per_atom": -0.772, "energy_above_hull_meV_per_atom": 189, "band_gap_eV": 1.34, "gap_is_direct": false, "least_direct_gap_eV": 1.52, "density_g_per_cm3": 5.1, "volume_Å3_per_atom": 9.87, "magnetic_order": "antiferromagnetic", "kind_of_order_is_decided_in_this_method": true, "net_moment_μB_per_formula_unit": 0.0, "dimensions_of_bonding": 2, "is_polar": false, "nearest_neighbours_Å": {"Co–O": 1.86, "Ni–O": 1.86}, "neighbours": {"Ni": "6 O at 1.86 Å [NiO₆ octahedron, angles 83 to 97°]", "Co": "6 O (2 at 1.86 and 4 at 1.87 Å) [CoO₆ octahedron, angles 82 to 98°]", "O1": "3 Co at 1.86 Å", "O2": "1 Ni at 1.86 Å and 2 Co at 1.87 Å"}, "shortest_distances_of_other_pairs_Å": {"Ni–Co": 2.8, "Co–Co": 2.8}, "lowest_mixture_of_other_formulas": [{"formula": "Co3O4", "space_group": "Fd-3m", "share_of_atoms": 0.583, "formation_energy_eV_per_atom": -1.294, "structure_is_from": "the Materials Project"}, {"formula": "O2", "share_of_atoms": 0.238}, {"formula": "Ni7O8", "space_group": "Fm-3m", "share_of_atoms": 0.179, "formation_energy_eV_per_atom": -1.155, "structure_is_from": "our own calculations"}], "energy_above_that_mixture_meV_per_atom": 189}, "structure": {"cell": {"a": 5.595, "c": 13.104}, "sites": [["Ni", "3a", 0, 0, 0], ["Co", "9e", 0.5, 0, 0], ["O", "6c", 0, 0, 0.2627], ["O", "18h", 0.1657, 0.8343, 0.0712]], "relaxed_in": "r²SCAN+U+rVV10 (U = 2.4 eV on Ni and 2.3 eV on Co)", "before_relaxation": {"source": "a calculated one from the Materials Project", "space_group": "R-3m", "cell": {"a": 5.654, "c": 14.463}, "sites": [["Ni", "3a", 0, 0, 0], ["Co", "9e", 0.5, 0, 0], ["O", "6c", 0, 0, 0.2687], ["O", "18h", 0.1659, 0.8341, 0.0651]]}}, "notes_on_the_results": {"notes": ["Through its 6 O, Ni shares edges with 6 Co. Through its 6 O, Co shares edges with 2 Ni and 4 Co.", "The strongest bonds, judged by their lengths, form layers, and the shortest contact between those is O–O at 2.98 Å.", "Another structure of this formula, one from the Materials Project in space group P6_3mc, lies 14 meV per atom above the crystal.", "In its magnetic order, a distortion strains the crystal by up to 0.4%, which is averaged out in the structure that is given.", "Occupations of the d shells' natural orbitals, out of 1 for each spin, with U = 2.3 eV on Co and 2.4 eV on Ni: Ni, 1.00, 0.99 × 2, 0.54 × 2 in both spins; Co, majority 1.00, 0.99 × 2, 0.55 × 2 and minority 0.99 × 2, 0.44, 0.41, 0.15.", "The electrons with a U may settle in several states, and this is the lowest that a search found in this cell."]}, "run_times": {"relaxation_and_ground_state": ["r²SCAN+U+rVV10 single point, 18 runs: from 6 s (12 atoms, 80 k-points, light settings) to 98 s (12 atoms, 4×4×4 k-mesh, spin-polarised) on 4 vCPUs, summing to 7.3 min.", "r²SCAN+U+rVV10 single point, 12 runs (spin-polarised, light settings): from 11 s to 31 s (both of those: 24 atoms, 108 k-points) on 16 vCPUs (AMD EPYC), summing to 3.5 min.", "r²SCAN+U+rVV10 search for the lowest filling of the orbitals, 3 runs (spin-polarised, light settings): from 38 s (12 atoms, 3×3×3 k-mesh) to 2.7 min (12 atoms, 25 k-points) on 4 vCPUs (AMD EPYC), summing to 4.1 min.", "r²SCAN+U+rVV10 relaxation, 4 runs (12 atoms, spin-polarised): from 14 s (4×4×4 k-mesh, 8 steps) to 40 s (400 k-points, 2 steps) on 4 vCPUs, summing to 86 s.", "r²SCAN+U+rVV10 relaxation, 2 runs (12 atoms, spin-polarised, 2 steps): 4 s (7×7×7 k-mesh) and 4 s (400 k-points) on one H100 GPU.", "r²SCAN+U+rVV10 relaxation, 4 runs (24 atoms, spin-polarised): from 14 s (48 k-points, 2 steps) to 34 s (200 k-points, 2 steps) on 16 vCPUs (AMD EPYC), summing to 98 s.", "r²SCAN+U+rVV10 single point with band energies, 3 runs (24 atoms, 200 k-points, spin-polarised): from 35 s (bands at 15 k-points) to 70 s (bands at 55 k-points) on 16 vCPUs (AMD EPYC), summing to 2.4 min.", "Together these used 2.9 vCPU-hours and 8 s of an H100."]}}